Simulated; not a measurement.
{"formula": "Rb2CeBiSe4", "space_group": "P2/m", "property": "refractive index and optical absorption", "method": {"name": "r²SCAN+rVV10 by independent particles, moved to HSE06's gap, without excitons, local fields, phonons or spin–orbit coupling", "program": "dft", "known_error": "We have no test on magnets, and in our tests on 54 other crystals with direct gaps over 1.2 eV, it missed the refractive index measured below the gap by 3% on average."}, "notes": ["Spin–orbit coupling, which is left out, splits a partly filled f shell, and may change the gap and this spectrum markedly.", "The onsets share the error of HSE06's gap. We have no test on such magnets, and in our tests on 44 magnetic insulators of 3d metals HSE06 missed the measured gap by 0.7 eV on average.", "The remaining notes are on the crystal's structure and ground state.", "r²SCAN leaves the 4f electron of trivalent Ce at the Fermi level, which can make an insulator a metal. A partly filled 4f shell has several states in r²SCAN, and a calculation can end in one that is up to 0.1 eV per atom above the lowest.", "Beside the open 4f shell of trivalent Ce, Eu or Yb, the gap in r²SCAN+rVV10 usually opens at the 4f levels, and was 4 to 8 times too narrow in our tests on five oxides.", "r²SCAN+rVV10 can choose the wrong magnetic order, or give one to a crystal that really has none."], "caution": "Some of these results are doubtful; see the notes after them.", "values": {"refractive_index_at_long_wavelengths": 2.32, "electronic_permittivity": 5.36, "refractive_index_at_589_nm": 2.43, "refractive_index_at_589_nm_by_polarisation": {"nearly perpendicular to the ab plane": 2.29, "at 3° from a": 2.47, "along b": 2.51}, "birefringence_at_long_wavelengths": 0.17, "birefringence_at_589_nm": 0.212, "abbe_number": null, "onset_of_direct_absorption_at_1_per_μm_eV": 4.09, "onset_above_band_gap_eV": 1.69, "onset_of_direct_absorption_at_10_per_μm_eV": 4.53, "direct_absorption_at_589_nm_per_μm": 0, "efficiency_of_an_ideal_solar_cell_0.5_μm_thick_by_direct_absorption_percent": 3.5}, "structure": {"cell": {"a": 7.522, "b": 4.344, "c": 8.287, "beta": 107.57}, "sites": [["Rb", "1a", 0, 0, 0], ["Rb", "1e", 0.5, 0.5, 0], ["Ce", "1f", 0, 0.5, 0.5], ["Bi", "1g", 0.5, 0, 0.5], ["Se", "2m", 0.2365, 0, 0.7041], ["Se", "2n", 0.267, 0.5, 0.2956]], "relaxed_in": "r²SCAN+rVV10", "starting_structure": "a calculated one from the Alexandria database"}, "ground_state": {"method": "r²SCAN+rVV10", "program": "dft", "energy_above_hull_meV_per_atom": 0, "magnetic_order": "antiferromagnetic", "kind_of_order_is_decided_in_this_method": false}, "notes_on_the_results": {"notes": ["Every transition is moved up by 1.82 eV, which makes the least direct gap 2.55 eV, as in HSE06. The band gap in HSE06 is 2.40 eV, and without phonons nothing is absorbed between the two.", "The transition across r²SCAN+rVV10's least direct gap is forbidden or nearly so: its Kane energy 2|p|²/m is under 0.01 eV. The first transition at that point whose mean Kane energy is 1 eV or more lies 1.99 eV higher.", "Direct absorption that is under 1 per μm, but can still matter in a thick piece, begins at the least direct gap of 2.55 eV.", "Some polarisation reaches 1 per μm at 2.86 eV, but from 3.04 to 3.58 eV none does, and only at 4.39 eV do they all. The first polarisation lies along b and the last at 14° from c, 90° apart. In between, the strongest absorption falls back to 0.29 per μm, at 3.07 eV.", "Up to 10 eV, the mean ε₂, smoothed by 0.1 eV, has peaks of 13 at 5.7 eV and 5.7 at 8.2 eV.", "The mean index rises by 0.0941 from 656 to 486 nm, for an Abbe number of 15.2, which doesn't count, since the crystal absorbs at or near those wavelengths.", "Sunlight (AM1.5G) offers 7.5 mA/cm² above the band gap of 2.40 eV, of which a film 500 nm thick on a mirror, with no reflection at its front, absorbs 1.8 by direct transitions. With only the radiative loss of a perfect absorber with that gap, a film's efficiency would be 3.5%. That is as uncertain as the absorption near the edge.", "The shift exceeds the gap that it corrects, so the strength of the absorption near the edge is uncertain. Where that absorption is strong, the index is uncertain too, even at long wavelengths. In a magnet one shift for all transitions is crude, and those within an ion's own shell, which colour many such crystals, are missing. With Bi, spin–orbit coupling could lower the edge by anything from almost nothing to about 1.2 eV, and no value from this spectrum is corrected for that. If p, d or f levels of Bi form a band edge, spin–orbit coupling mixes them, which can brighten a weak or forbidden transition, though not one that parity forbids, and can shrink the spread between polarisations. r²SCAN+rVV10 misplaces the f levels of Ce, so the transitions from or to them are unreliable.", "A weaker band lies below the main absorption, and the onset at 1 per μm may be either's.", "The remaining notes are on the crystal's structure and ground state.", "The magnetic order is undecided, since the states that were compared may fill their orbitals differently."]}, "run_times": {"this_property": ["HSE06 single point with band energies (16 atoms, 18 k-points, bands at 7 k-points, spin-polarised): 26 min on 16 vCPUs (Intel Xeon).", "r²SCAN+rVV10 single point with independent-particle optics, 2 runs (16 atoms, 80 k-points, spin-polarised): 4.9 min (1 k-point for the optics, 51 empty bands) and 27 min (114 empty bands, k·p interpolation between the k-points) on 16 vCPUs (Intel Xeon).", "Together these used 16 vCPU-hours."]}}